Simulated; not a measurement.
{"property": "formation energy and charge levels of a defect in a 2D semiconductor or insulator", "host": "monolayer HfS₂ (1T)", "formula": "HfS2", "defect": "Sb on a site of Hf", "symbol": "Sb_Hf", "series": ["Atoms on a site of Hf, in monolayer HfS₂, with what is put in changing", "Monolayers with Sb on the site of a cation, with the host changing"], "method": "Plane-wave PAW DFT in our DFT code, on a free-standing monolayer that repeats only in its plane, with no symmetry and no vibrations. r²SCAN+rVV10 made 39 rough relaxations in a cell of 36 sites at one k-point, from different sites, remade bonds, random moves and net spins, and from the lowest neutral shapes among 120 relaxations in the learned potential PET-MAD and in another. r²SCAN+rVV10 relaxed the lowest few at each charge in the main cell of 108 sites at Γ, and HSE06, which has no dispersion here, relaxed the lowest few of those, and each charge's shape at the next. r²SCAN+rVV10 also tried HSE06's lowest. rev-vdW-DF2 relaxed only r²SCAN+rVV10's lowest, or failing that HSE06's. Each of these three functionals has its own lattice, which is held. Forces were brought under 0.025 eV/Å. The charges from −2 to +2 were tried. The screened hybrid is a single point on HSE06's structure. It is r²SCAN with a share of exact exchange that follows the sheet's calculated screening, from 10% at short range to 100% at long range. Spin–orbit coupling is only in the values that name it, which are single points with any moment along the normal. Each listed charge's lowest state in the main cell was tested by our DFT code's search for lower electronic states. A charged cell is corrected to a lone defect by our own form of the dielectric-slab correction (after Komsa and others, Phys. Rev. X 4, 031044), with r²SCAN+rVV10's static polarisabilities and the far atoms' potentials.", "lab_check_and_known_error": "This kind missed its lab check for levels, sites and ionisation energies, and passed it for the type of doping. The levels were measured by tunnelling in Mo and W dichalcogenides on substrates, while these sheets are free, and are themselves uncertain by 0.1 to 0.35 eV. With spin–orbit shifts added, HSE06's one-electron levels missed 21 measured depths by 0.30 eV on average (14% of the gap, against a mark of 10%), mostly by being shallower, and ordered 87% of clearly different pairs rightly. Its charge transition levels missed 12 by 0.29 eV (15%), the screened hybrid's by 0.27 (14%), and both ordered only 55% rightly. HSE06 had the measured type of doping in 24 of 26 cases, and the site, shape or spin in 10 of 14, some of them measured on thicker crystals, and two hosts' ionisation energies missed by 3% on average. Before doubtful measurements were set aside those were 25 of 29, 10 of 15 and, for three hosts, 6%. No formation energy was checked against a measurement. In r²SCAN+rVV10, and mostly in Mo and W dichalcogenides, a cell about twice as large moved formation energies and levels by 0.02 eV on average (under 1% of the mean energy or gap), though a shallow carrier's can move by 0.2. In that functional VASP repeated 49 formation energies to 0.02 eV on average (0.7% of their mean size), and 99 levels to under 0.01 eV (0.3% of the gap). In 59 cases from across this kind, a search with three times the starts found an HSE06 state that was over 0.1 eV lower (4% of a typical gap) at 10 of 195 charges, by up to 0.85 eV, though at none in a Mo or W dichalcogenide.", "definitions": "A defect counts as named while its guests stay near their sites and no other atom leaves its own by most of a bond. Other defects of the same atoms, such as swaps, weren't searched in full. Charge transition levels are thermodynamic, between the lowest shapes and spins found at each charge, and include the weakly screened energy of charging a sheet in vacuum. Of the band gaps, only the screened hybrid's and G₀W₀'s have that energy too, so a level just beyond another method's edge (a negative depth) can be inside a free sheet's gap. The screened hybrid's depths can be a few tenths of an eV too large, as its gap is mostly wider than G₀W₀'s and lacks spin–orbit coupling. A substrate or a dielectric would narrow the gap, and make donors and acceptors shallower. A carrier spreads over the cell if its mean weight on the outer half of the atoms is over 60% of that on all. A charge that is only such a carrier isn't counted, and a method that doesn't hold a charge has no value for its levels. A defect that is positive at mid-gap acts as a donor, and one that is negative as an acceptor, while a neutral one may still be a deep trap. There two charges are given where a level lies within 0.1 eV, and a neutral defect's spread carrier counts as given up. The screening length is 2π times the in-plane polarisability. One-electron levels are Kohn–Sham eigenvalues above that method's valence band, aligned by the far atoms with no charge correction. They're among the ten bands on either side of the last filled one, less those that spread over the cell. Without spin or spin–orbit coupling each holds two electrons. HSE06's solid reservoirs have r²SCAN+rVV10's cells, which are scaled to its own minimum unless they hold layers, chains or molecules. In a limit that is rich in one of the host's elements, the monolayer sets the other's, and no further compound is considered. A method in which the monolayer is unstable against its elements has no such limits. Heights count from the bent sheet, and nearest atoms are in Å from the defect's middle, with z along the normal. Moments are Hirshfeld's. A small v is a vacancy.", "notes": ["At the charge +2, r²SCAN+rVV10 didn't hold a further hole at the defect.", "At the charge -2, r²SCAN+rVV10 didn't hold a further electron at the defect."], "host_values": {"lattice_constants_Å": {"HSE06": [3.649], "r²SCAN+rVV10": [3.633], "rev-vdW-DF2": [3.629]}, "bonds_in_HSE06_Å": {"Hf–S": [2.55]}, "band_gap_eV": {"HSE06": 2.18, "screened hybrid": 3.05, "r²SCAN+rVV10": 1.63, "rev-vdW-DF2": 1.22, "r²SCAN+rVV10 with spin–orbit coupling": 1.56, "G₀W₀ from r²SCAN, on HSE06's structure": 3.04}, "valence_band_from_the_vacuum_eV": {"HSE06": -7.06, "screened hybrid": -7.5, "r²SCAN+rVV10": -6.71, "rev-vdW-DF2": -6.52, "r²SCAN+rVV10 with spin–orbit coupling": -6.64}, "static_screening_length_in_r²SCAN+rVV10_Å": 101.8, "carriers_trapped_by_the_perfect_sheet": {"about": "In the same cells and methods, the sheet with no defect was searched for a pair of holes or of electrons that traps itself, from joined atoms and broken bonds, and in HSE06 for a single carrier, from a few distortions. A positive depth means that they are lower trapped than in the band, and a negative one that the state is metastable. No barrier to trapping was calculated, and none of this was checked against a measurement.", "states": [{"carriers": "two holes", "structure_in_HSE06": "Of the host's atoms, these have drawn together: S–S from 3.65 to 2.09 Å. Of the host's atoms, these have drawn apart: Hf–S from 2.55 to 3.66 Å (×2). The sheet bends by 0.2 Å across the cell.", "transition": "(+2/0)", "above_the_valence_band_eV": {"HSE06": -0.27, "screened hybrid": 0.06, "r²SCAN+rVV10": -0.7}}]}, "formation_energy_eV_per_formula_unit": {"HSE06": -5.32, "r²SCAN+rVV10": -5.21, "rev-vdW-DF2": -4.72}}, "formation_energy_when_neutral_eV": {"from solid Sb (R-3m) and hcp Hf": {"HSE06": 5.29, "r²SCAN+rVV10": 5.23, "rev-vdW-DF2": 4.81}, "on the two limits": "They are lower bounds, since a guest's own compounds with the host's elements may form first, which can raise them by several eV.", "Hf-rich, with Sb from solid Sb (R-3m)": {"HSE06": 5.29, "r²SCAN+rVV10": 5.23, "rev-vdW-DF2": 4.81}, "S-rich, with Sb from solid Sb (R-3m)": {"HSE06": -0.03, "r²SCAN+rVV10": 0.02, "rev-vdW-DF2": 0.1}}, "charge_with_the_Fermi_level_at_mid_gap": {"HSE06": "0 or -1", "screened hybrid": "0 or -1", "r²SCAN+rVV10": "0 or -1", "rev-vdW-DF2": "-1"}, "charges_stable_within_the_gap": {"HSE06": [1, 0, -1], "screened hybrid": [1, 0, -1]}, "charge_transition_levels": [{"transition": "(+1/0)", "from_the_vacuum_eV": {"HSE06": -6.23, "screened hybrid": -6.27, "r²SCAN+rVV10": -6.26, "rev-vdW-DF2": -6.43, "r²SCAN+rVV10 with spin–orbit coupling": -6.26}, "above_the_valence_band_eV": {"HSE06": 0.83, "screened hybrid": 1.22, "r²SCAN+rVV10": 0.45, "rev-vdW-DF2": 0.09, "r²SCAN+rVV10 with spin–orbit coupling": 0.38}, "below_the_conduction_band_eV": {"HSE06": 1.36, "screened hybrid": 1.83, "r²SCAN+rVV10": 1.18, "rev-vdW-DF2": 1.13, "r²SCAN+rVV10 with spin–orbit coupling": 1.18}}, {"transition": "(0/-1)", "from_the_vacuum_eV": {"HSE06": -6.03, "screened hybrid": -6.04, "r²SCAN+rVV10": -5.98, "rev-vdW-DF2": -6.16, "r²SCAN+rVV10 with spin–orbit coupling": -5.98}, "above_the_valence_band_eV": {"HSE06": 1.03, "screened hybrid": 1.45, "r²SCAN+rVV10": 0.73, "rev-vdW-DF2": 0.36, "r²SCAN+rVV10 with spin–orbit coupling": 0.66}, "below_the_conduction_band_eV": {"HSE06": 1.16, "screened hybrid": 1.6, "r²SCAN+rVV10": 0.9, "rev-vdW-DF2": 0.86, "r²SCAN+rVV10 with spin–orbit coupling": 0.9}}], "agreement_of_the_methods": "HSE06, r²SCAN+rVV10 and rev-vdW-DF2 agree on the sign of the formation energy from the elements, and span 0.48 eV, or 9% of the largest. HSE06, screened hybrid, r²SCAN+rVV10 and rev-vdW-DF2 agree on its charge at mid-gap, though a level lies close to there. From the vacuum, the 4 functionals' (+1/0) levels span 0.20 eV, or 9% of HSE06's gap. From the vacuum, the 4 functionals' (0/-1) levels span 0.18 eV, or 8% of HSE06's gap.", "states": [{"charge": 1, "method": "HSE06", "net_spin_μB": 0, "structure": "One Sb lies on a site of Hf, with 6 S at 2.51 Å and 6 Hf at 3.71 Å.", "Bader_charges_e": ["Sb +1.82"], "one_electron_levels_in_the_gap_eV": {"HSE06": ["1.35: empty, 55% on S, 31% on Hf, 14% on Sb"], "r²SCAN+rVV10 with spin–orbit coupling": ["0.73 (×2): empty"]}, "charge_correction_eV": 0.46, "nearest_atoms": ["Sb 0.00 0.00 0.00", "S 0.00 -2.06 -1.42", "S 1.78 1.03 -1.42", "S -1.79 1.03 -1.42", "S 1.79 -1.03 1.43", "S 0.00 2.07 1.42", "S -1.79 -1.03 1.43", "Hf -1.85 3.21 0.00", "Hf 1.85 -3.21 0.00", "Hf 3.71 0.00 0.00", "Hf -1.86 -3.21 0.01", "Hf 1.85 3.21 0.00", "Hf -3.71 0.00 0.00"]}, {"charge": 0, "method": "HSE06", "net_spin_μB": 1, "structure": "One Sb lies on a site of Hf, with 6 S at 2.58 Å and 6 Hf at 3.68 Å.", "largest_moments_μB": ["Sb 0.16", "S 0.07", "S 0.07", "S 0.07", "S 0.07", "S 0.07", "S 0.07"], "Bader_charges_e": ["Sb +1.60"], "one_electron_levels_in_the_gap_eV": {"HSE06": ["0.65: up, filled, 61% on S, 24% on Hf, 16% on Sb", "1.18: down, empty, 57% on S, 28% on Hf, 15% on Sb"], "r²SCAN+rVV10 with spin–orbit coupling": ["0.41: filled", "0.62: empty"]}, "nearest_atoms": ["Sb 0.00 0.00 0.00", "S 0.00 -2.14 -1.43", "S -1.86 1.08 -1.43", "S 1.86 1.08 -1.43", "S 1.86 -1.07 1.44", "S -1.86 -1.07 1.44", "S 0.00 2.15 1.44", "Hf 1.84 -3.18 0.01", "Hf -1.84 3.19 0.01", "Hf 3.68 0.00 0.01", "Hf 1.84 3.19 0.01", "Hf -1.84 -3.18 0.01", "Hf -3.68 0.00 0.01"]}, {"charge": -1, "method": "HSE06", "net_spin_μB": 0, "structure": "One Sb lies on a site of Hf, with 6 S at 2.67 (×5) and 2.68 Å and 6 Hf at 3.66 Å.", "Bader_charges_e": ["Sb +1.41"], "one_electron_levels_in_the_gap_eV": {"HSE06": ["0.48: filled, 62% on S, 22% on Hf, 16% on Sb"], "r²SCAN+rVV10 with spin–orbit coupling": ["0.32 (×2): filled"]}, "charge_correction_eV": 0.46, "nearest_atoms": ["Sb 0.00 0.00 0.01", "S 1.94 1.12 -1.44", "S 0.00 -2.23 -1.44", "S -1.94 1.12 -1.44", "S 1.94 -1.12 1.46", "S -1.95 -1.12 1.46", "S 0.00 2.25 1.46", "Hf 1.83 -3.17 0.01", "Hf -1.83 3.17 0.01", "Hf 3.66 0.00 0.01", "Hf 1.83 3.17 0.01", "Hf -1.83 -3.16 0.01", "Hf -3.66 0.00 0.01"]}], "run_times": ["r²SCAN+rVV10 single point in our DFT code (36 atoms): 14 s on 4 vCPUs (AMD EPYC).", "r²SCAN+rVV10 rough relaxations of the search, up to eight in turn, in our DFT code, 12 runs (36 atoms): 30 to 505 s each on 4 vCPUs (AMD EPYC 9755).", "relaxations with a learned potential, and not DFT (36 atoms): 5 s on one shared H100.", "relaxations with the learned potential PET-MAD, and not DFT (36 atoms): 73 s on 16 vCPUs (AMD EPYC).", "r²SCAN+rVV10 single point in our DFT code, 5 runs (108 atoms): 43 to 169 s each on 16 vCPUs (AMD EPYC, Intel Xeon 6975P-C).", "r²SCAN+rVV10 relaxation in our DFT code, 5 runs (108 atoms): 116 to 246 s each on 16 vCPUs (AMD EPYC 9755, Intel Xeon 6975P-C).", "HSE06 single point in our DFT code (108 atoms): 17 s on one H200.", "HSE06 relaxation in our DFT code, 5 runs (108 atoms): 13 to 18 s each on one H100.", "HSE06 search for a lower electronic state in our DFT code, 3 runs (108 atoms): 33 to 49 s each on one H100.", "r²SCAN+rVV10 search for a lower electronic state in our DFT code, 3 runs (108 atoms): 306 to 477 s each on 16 vCPUs (AMD EPYC 9755, Intel Xeon Platinum 8375C).", "screened hybrid single point in our DFT code (108 atoms): 38 s on one H200.", "screened hybrid single point with a search for a lower electronic state in our DFT code, 3 runs (108 atoms): 42 to 87 s each on one H100.", "rev-vdW-DF2 single point in our DFT code (108 atoms): 30 s on 16 vCPUs (AMD EPYC).", "rev-vdW-DF2 relaxation with a search for a lower electronic state in our DFT code, 3 runs (108 atoms): 123 to 268 s each on 16 vCPUs (Intel Xeon 6975P-C, Intel Xeon Platinum 8375C).", "r²SCAN+rVV10 spin–orbit single point in our DFT code (108 atoms): 22 s on one H100.", "r²SCAN+rVV10 spin–orbit single point with a search for a lower electronic state in our DFT code, 3 runs (108 atoms): 20 to 32 s each on one H100."]}